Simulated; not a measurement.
{"material": "amorphous InTaO₄ on Si", "family": "amorphous insulators on silicon, germanium and other cubic channels", "design": {"channel": "Si", "host": "In", "guest": "Ta", "share": 0.5, "nitrogen": 0}, "what": "one periodic stack of amorphous InTaO₄ and Si(001), with two interfaces", "formula": "In19Ta19O92Si88", "method": "A stack is periodic, with two abrupt interfaces on Si(001), and has no native oxide, interlayer, hydrogen or fixed charge. The insulator has just enough extra anions to take the electrons of the faces' cut bonds. The insulator was melted and quenched between the faces by the learned potential PET-MAD, with every mass set to 25 u, under restraints that keep the channel whole, its back bonds free of anions, the anions apart and the film unpolarised. Then r²SCAN relaxed it for up to about eight steps at one k-point, with the channel's inner planes held, and lined up the two sides by the potentials at their atoms. The insulator's edges are medians over 6 cells of the glass alone, which PET-MAD quenched and r²SCAN relaxed. They are from PBE0 with 1/ε∞ of exact exchange, in one snapshot of PET-MAD's zero-point and 300 K vibrations. The channel's edges are HSE06's at r²SCAN's lattice, with the valence edge raised as spin–orbit coupling raises r²SCAN's. The code is our DFT code, but for the channel's lattice and spin–orbit shift and the glass's ε∞, which are VASP's.", "check_against_measurements": {"summary": "This method failed its check, against internal photoemission from one group on 12 channels and photoemission from seven groups on silicon. Between channels, a change in the insulator's conduction edge over the channel's valence edge was 0.68 eV off (root mean square), where 0.5 was allowed and predicting no change gives 0.70. A change of insulator was 0.69 eV off for electrons, against 0.64, and 0.87 for holes, against 0.92. Without silica, both were about twice as far off as predicting no change. Against internal photoemission, the conduction edges of insulators other than silica lay 0.5 eV too low on silicon, on average, and 0.5 eV too high on germanium. Barriers for holes were 0.7 eV too high on average, and Al₂O₃'s and HfO₂'s on silicon 0.9 to 2.3 eV too high. Nine of the alloy channels weren't compared, SiGe among them. The channel's gap, which the barrier for electrons subtracts, is unchecked, as are the density, the permittivity and the bonds.", "properties": {}}, "caveats": ["The potential feels no long-range field, and it sets where the ions near the interface end up, and so the interface's dipole. Melting eight pairs again in r²SCAN moved their mean barriers by up to 0.7 eV, and the standard errors leave that out.", "A stack has a gap if r²SCAN gives it over 0.3 eV at its one k-point. The others are averaged in, and the mean is unsound if they are the majority.", "By our own rule, a cell is partly crystallised if its cations' strongest Bragg peak is over half a perfect crystal's. Glassy ones have 0.15 to 0.4 of it, and some lie between.", "The hybrid's gaps of these glasses can miss those of real films by about 2 eV either way. Silica's is 9.9 eV against a measured 8.9 (Afanas'ev and Stesmans, 2000)."], "against_photoemission": "This very pair wasn't compared. In the check's Ta₂O₅ on Si, the barrier for holes is 0.53 eV above one group's measured value. This design may miss by another amount.", "this_stack": {"electron_barrier_ev": 0.126, "hole_barrier_ev": 3.471, "r2scan_gap_at_one_k_point_ev": 0.581}, "mean_of_all_stacks": {"electron_barrier_ev": 0.303, "hole_barrier_ev": 3.295, "percent_with_a_gap": 60.0}, "partly_crystallised": false, "strongest_bragg_peak_of_the_cations": 0.245, "mean_atom_of_the_channel_faces": {"bonds_to_insulator_anions": 2.125, "bonds_to_insulator_cations": 0.0, "bonds_along_the_face": 0.0, "share_with_under_four_bonds": 0.0}, "largest_force_left_ev_angstrom": 1.11, "quench_ps": 14.7, "structure_from_learned_potential": {"lattice_angstrom": [[10.88, 0.0, 0.0], [0.0, 10.88, 0.0], [0.0, 0.0, 31.167]], "sites_fractional": [["Si", 0.0217, 0.0119, 0.436], ["Si", 0.2154, 0.2357, 0.4368], ["Si", 0.0298, 0.5273, 0.4408], ["Si", 0.2465, 0.7401, 0.4362], ["Si", 0.4598, 0.9576, 0.4383], ["Si", 0.7485, 0.2409, 0.4391], ["Si", 0.5241, 0.5312, 0.435], ["Si", 0.7298, 0.7365, 0.4437], ["Si", 0.1166, 0.3788, 0.393], ["Si", 0.3729, 0.1256, 0.3978], ["Si", 0.125, 0.8694, 0.3923], ["Si", 0.3771, 0.6261, 0.3909], ["Si", 0.6248, 0.3725, 0.3952], ["Si", 0.8713, 0.118, 0.3937], ["Si", 0.6216, 0.8715, 0.3958], ["Si", 0.8725, 0.6256, 0.3984], ["Si", 0.9953, 0.2474, 0.3499], ["Si", 0.2498, 0.001, 0.3505], ["Si", 0.9946, 0.7473, 0.3505], ["Si", 0.25, 0.4973, 0.3495], ["Si", 0.4974, 0.2492, 0.3515], ["Si", 0.7458, 0.9961, 0.3504], ["Si", 0.5013, 0.7514, 0.3486], ["Si", 0.7514, 0.4994, 0.3515], ["Si", 0.125, 0.125, 0.3054], ["Si", 0.375, 0.375, 0.3054], ["Si", 0.125, 0.625, 0.3054], ["Si", 0.375, 0.875, 0.3054], ["Si", 0.625, 0.125, 0.3054], ["Si", 0.875, 0.375, 0.3054], ["Si", 0.625, 0.625, 0.3054], ["Si", 0.875, 0.875, 0.3054], ["Si", 0.0, 0.0, 0.2618], ["Si", 0.25, 0.25, 0.2618], ["Si", 0.0, 0.5, 0.2618], ["Si", 0.25, 0.75, 0.2618], ["Si", 0.5, 0.0, 0.2618], ["Si", 0.75, 0.25, 0.2618], ["Si", 0.5, 0.5, 0.2618], ["Si", 0.75, 0.75, 0.2618], ["Si", 0.125, 0.375, 0.2182], ["Si", 0.375, 0.125, 0.2182], ["Si", 0.125, 0.875, 0.2182], ["Si", 0.375, 0.625, 0.2182], ["Si", 0.625, 0.375, 0.2182], ["Si", 0.875, 0.125, 0.2182], ["Si", 0.625, 0.875, 0.2182], ["Si", 0.875, 0.625, 0.2182], ["Si", 0.0, 0.25, 0.1745], ["Si", 0.25, 0.0, 0.1745], ["Si", 0.0, 0.75, 0.1745], ["Si", 0.25, 0.5, 0.1745], ["Si", 0.5, 0.25, 0.1745], ["Si", 0.75, 0.0, 0.1745], ["Si", 0.5, 0.75, 0.1745], ["Si", 0.75, 0.5, 0.1745], ["Si", 0.125, 0.125, 0.1309], ["Si", 0.375, 0.375, 0.1309], ["Si", 0.125, 0.625, 0.1309], ["Si", 0.375, 0.875, 0.1309], ["Si", 0.625, 0.125, 0.1309], ["Si", 0.875, 0.375, 0.1309], ["Si", 0.625, 0.625, 0.1309], ["Si", 0.875, 0.875, 0.1309], ["Si", 0.9944, 0.0111, 0.0864], ["Si", 0.2442, 0.2495, 0.087], ["Si", 0.9972, 0.5059, 0.0858], ["Si", 0.2463, 0.7479, 0.0877], ["Si", 0.5006, 0.0011, 0.087], ["Si", 0.7481, 0.252, 0.085], ["Si", 0.4949, 0.5057, 0.0851], ["Si", 0.7529, 0.7484, 0.0874], ["Si", 0.1156, 0.3738, 0.0431], ["Si", 0.3695, 0.1222, 0.0443], ["Si", 0.123, 0.8801, 0.048], ["Si", 0.3556, 0.6204, 0.0397], ["Si", 0.6182, 0.3774, 0.042], ["Si", 0.8769, 0.1377, 0.0373], ["Si", 0.6386, 0.8826, 0.0447], ["Si", 0.8752, 0.632, 0.0392], ["Si", 0.9754, 0.2904, 0.9933], ["Si", 0.2615, 0.9776, 0.0027], ["Si", 0.9837, 0.7922, 0.0011], ["Si", 0.2544, 0.4677, 0.9973], ["Si", 0.4671, 0.2687, 0.002], ["Si", 0.7695, 0.9894, 0.9987], ["Si", 0.4419, 0.7532, 0.9904], ["Si", 0.7573, 0.4879, 0.9989], ["In", 0.8393, 0.9274, 0.8457], ["O", 0.7737, 0.7991, 0.4883], ["Ta", 0.6047, 0.1273, 0.9147], ["O", 0.4783, 0.6852, 0.9448], ["In", 0.5843, 0.0005, 0.6462], ["O", 0.189, 0.487, 0.9498], ["O", 0.2005, 0.503, 0.8608], ["O", 0.6273, 0.6278, 0.4541], ["O", 0.0806, 0.3557, 0.7095], ["O", 0.5848, 0.1118, 0.705], ["O", 0.9854, 0.5052, 0.6265], ["Ta", 0.3349, 0.0075, 0.6026], ["O", 0.2868, 0.2034, 0.7166], ["In", 0.4757, 0.7765, 0.7214], ["O", 0.6728, 0.9989, 0.8677], ["O", 0.1345, 0.6291, 0.4328], ["O", 0.1126, 0.9084, 0.7787], ["O", 0.2708, 0.7472, 0.8364], ["Ta", 0.3483, 0.3412, 0.6256], ["O", 0.8063, 0.6463, 0.8154], ["O", 0.0591, 0.7656, 0.955], ["Ta", 0.0356, 0.9092, 0.6473], ["O", 0.4388, 0.6195, 0.6842], ["O", 0.2495, 0.1107, 0.5535], ["Ta", 0.6214, 0.66, 0.9114], ["O", 0.137, 0.7731, 0.6606], ["In", 0.9744, 0.0267, 0.7609], ["O", 0.3681, 0.3731, 0.9869], ["O", 0.9051, 0.651, 0.7245], ["O", 0.6228, 0.6194, 0.736], ["O", 0.5588, 0.7684, 0.8652], ["O", 0.8991, 0.1004, 0.8274], ["O", 0.6816, 0.3975, 0.6783], ["O", 0.7487, 0.3325, 0.8318], ["O", 0.4517, 0.0265, 0.8888], ["O", 0.4159, 0.9084, 0.6442], ["O", 0.766, 0.0509, 0.5479], ["O", 0.1192, 0.1237, 0.4419], ["O", 0.2868, 0.3788, 0.5636], ["In", 0.8851, 0.9013, 0.5279], ["O", 0.3096, 0.6998, 0.7582], ["O", 0.385, 0.1738, 0.6245], ["O", 0.2522, 0.6408, 0.5849], ["O", 0.3111, 0.2061, 0.8013], ["Ta", 0.2668, 0.8536, 0.7862], ["O", 0.4335, 0.3759, 0.6775], ["O", 0.2488, 0.2782, 0.8895], ["O", 0.69, 0.0254, 0.9554], ["O", 0.7417, 0.1064, 0.6364], ["Ta", 0.9027, 0.2686, 0.8127], ["O", 0.0576, 0.2027, 0.7775], ["O", 0.2515, 0.4437, 0.7715], ["In", 0.7943, 0.4108, 0.8984], ["O", 0.5046, 0.2304, 0.5287], ["O", 0.5765, 0.7954, 0.0066], ["O", 0.7223, 0.6172, 0.6347], ["O", 0.7256, 0.2427, 0.9118], ["Ta", 0.0596, 0.3704, 0.65], ["O", 0.0174, 0.4984, 0.492], ["O", 0.5539, 0.8254, 0.7861], ["O", 0.36, 0.9734, 0.8201], ["O", 0.163, 0.2693, 0.6148], ["Ta", 0.5274, 0.9338, 0.839], ["In", 0.6876, 0.4475, 0.6071], ["In", 0.8793, 0.4, 0.5225], ["In", 0.1088, 0.9396, 0.9165], ["O", 0.1875, 0.0482, 0.8704], ["O", 0.9191, 0.2563, 0.6438], ["O", 0.7575, 0.2932, 0.5723], ["In", 0.4508, 0.4084, 0.5308], ["O", 0.3545, 0.8723, 0.9811], ["O", 0.5034, 0.9863, 0.4886], ["Ta", 0.93, 0.5874, 0.7783], ["O", 0.3547, 0.8557, 0.4439], ["O", 0.8804, 0.8932, 0.9836], ["O", 0.2366, 0.7205, 0.4919], ["O", 0.5455, 0.3761, 0.7586], ["O", 0.7645, 0.7496, 0.912], ["O", 0.1843, 0.0384, 0.9637], ["O", 0.9904, 0.9931, 0.695], ["O", 0.9599, 0.0089, 0.5958], ["Ta", 0.3228, 0.1445, 0.8592], ["In", 0.6135, 0.6507, 0.8069], ["O", 0.9919, 0.2462, 0.5518], ["O", 0.2912, 0.8832, 0.5601], ["Ta", 0.1914, 0.7523, 0.5469], ["In", 0.7653, 0.7173, 0.6881], ["Ta", 0.1905, 0.292, 0.7538], ["O", 0.5269, 0.022, 0.5791], ["O", 0.495, 0.4206, 0.5968], ["In", 0.426, 0.1109, 0.748], ["O", 0.6385, 0.5255, 0.8713], ["O", 0.6793, 0.1507, 0.4733], ["In", 0.7603, 0.2248, 0.6908], ["O", 0.4962, 0.2341, 0.8672], ["O", 0.8342, 0.3356, 0.4646], ["O", 0.7017, 0.5346, 0.9515], ["O", 0.9582, 0.507, 0.9026], ["O", 0.2181, 0.2838, 0.488], ["O", 0.564, 0.0636, 0.7949], ["O", 0.0399, 0.2835, 0.9455], ["Ta", 0.8573, 0.1533, 0.5916], ["O", 0.2266, 0.4599, 0.65], ["O", 0.8205, 0.1567, 0.748], ["O", 0.4474, 0.5427, 0.8173], ["Ta", 0.5472, 0.4695, 0.7097], ["In", 0.5523, 0.3726, 0.828], ["Ta", 0.1214, 0.3914, 0.9034], ["In", 0.9469, 0.6909, 0.9075], ["Ta", 0.593, 0.0905, 0.5241], ["O", 0.5089, 0.1999, 0.9577], ["Ta", 0.2675, 0.5819, 0.8128], ["O", 0.0131, 0.7675, 0.5576], ["O", 0.6435, 0.8665, 0.6967], ["O", 0.0012, 0.9674, 0.4849], ["Ta", 0.1709, 0.2522, 0.5455], ["O", 0.8901, 0.8025, 0.6408], ["O", 0.8303, 0.8999, 0.7788], ["In", 0.6898, 0.9964, 0.7498], ["O", 0.4407, 0.486, 0.4751], ["O", 0.3624, 0.9282, 0.7377], ["O", 0.793, 0.536, 0.5572], ["O", 0.8587, 0.3852, 0.9813], ["In", 0.8895, 0.6526, 0.5979], ["O", 0.0005, 0.3224, 0.8571], ["O", 0.1837, 0.9975, 0.6294], ["O", 0.9181, 0.4165, 0.7746], ["In", 0.2722, 0.6469, 0.6525], ["O", 0.9879, 0.852, 0.875], ["O", 0.0877, 0.6221, 0.7958]]}, "structure_after_r2scan": {"lattice_angstrom": [[10.88, 0.0, 0.0], [0.0, 10.88, 0.0], [0.0, 0.0, 31.167]], "sites_fractional": [["Si", 0.0195, 0.0102, 0.4401], ["Si", 0.216, 0.2303, 0.4384], ["Si", 0.0362, 0.5319, 0.4416], ["Si", 0.2549, 0.7421, 0.4382], ["Si", 0.4666, 0.9623, 0.4387], ["Si", 0.7579, 0.247, 0.4401], ["Si", 0.5234, 0.5257, 0.4336], ["Si", 0.7236, 0.7372, 0.437], ["Si", 0.1208, 0.3774, 0.3939], ["Si", 0.3739, 0.1262, 0.3976], ["Si", 0.1251, 0.874, 0.3925], ["Si", 0.3773, 0.6245, 0.3895], ["Si", 0.6277, 0.3695, 0.3941], ["Si", 0.8784, 0.1219, 0.3937], ["Si", 0.6195, 0.8756, 0.3919], ["Si", 0.8759, 0.6246, 0.3971], ["Si", 0.9989, 0.2499, 0.35], ["Si", 0.2507, 0.002, 0.351], ["Si", 0.997, 0.749, 0.3508], ["Si", 0.249, 0.4969, 0.3495], ["Si", 0.4981, 0.2487, 0.3512], ["Si", 0.7497, 0.0004, 0.3504], ["Si", 0.5, 0.7519, 0.3479], ["Si", 0.7527, 0.4994, 0.3514], ["Si", 0.125, 0.125, 0.3054], ["Si", 0.375, 0.375, 0.3054], ["Si", 0.125, 0.625, 0.3054], ["Si", 0.375, 0.875, 0.3054], ["Si", 0.625, 0.125, 0.3054], ["Si", 0.875, 0.375, 0.3054], ["Si", 0.625, 0.625, 0.3054], ["Si", 0.875, 0.875, 0.3054], ["Si", 0.0, 0.0, 0.2618], ["Si", 0.25, 0.25, 0.2618], ["Si", 0.0, 0.5, 0.2618], ["Si", 0.25, 0.75, 0.2618], ["Si", 0.5, 0.0, 0.2618], ["Si", 0.75, 0.25, 0.2618], ["Si", 0.5, 0.5, 0.2618], ["Si", 0.75, 0.75, 0.2618], ["Si", 0.125, 0.375, 0.2182], ["Si", 0.375, 0.125, 0.2182], ["Si", 0.125, 0.875, 0.2182], ["Si", 0.375, 0.625, 0.2182], ["Si", 0.625, 0.375, 0.2182], ["Si", 0.875, 0.125, 0.2182], ["Si", 0.625, 0.875, 0.2182], ["Si", 0.875, 0.625, 0.2182], ["Si", 0.0, 0.25, 0.1745], ["Si", 0.25, 0.0, 0.1745], ["Si", 0.0, 0.75, 0.1745], ["Si", 0.25, 0.5, 0.1745], ["Si", 0.5, 0.25, 0.1745], ["Si", 0.75, 0.0, 0.1745], ["Si", 0.5, 0.75, 0.1745], ["Si", 0.75, 0.5, 0.1745], ["Si", 0.125, 0.125, 0.1309], ["Si", 0.375, 0.375, 0.1309], ["Si", 0.125, 0.625, 0.1309], ["Si", 0.375, 0.875, 0.1309], ["Si", 0.625, 0.125, 0.1309], ["Si", 0.875, 0.375, 0.1309], ["Si", 0.625, 0.625, 0.1309], ["Si", 0.875, 0.875, 0.1309], ["Si", 0.9971, 0.0089, 0.0866], ["Si", 0.2457, 0.2488, 0.0873], ["Si", 0.9965, 0.5066, 0.0859], ["Si", 0.2473, 0.7477, 0.088], ["Si", 0.4997, 0.0012, 0.0873], ["Si", 0.7508, 0.251, 0.0855], ["Si", 0.4971, 0.5039, 0.0855], ["Si", 0.7519, 0.7492, 0.0878], ["Si", 0.1214, 0.3774, 0.0444], ["Si", 0.3689, 0.1205, 0.0441], ["Si", 0.1234, 0.877, 0.0476], ["Si", 0.36, 0.6216, 0.041], ["Si", 0.6214, 0.375, 0.0426], ["Si", 0.8844, 0.1401, 0.0381], ["Si", 0.6401, 0.887, 0.0459], ["Si", 0.8733, 0.6329, 0.0394], ["Si", 0.987, 0.2923, 0.9946], ["Si", 0.2615, 0.9742, 0.002], ["Si", 0.9834, 0.7886, 0.0005], ["Si", 0.259, 0.4708, 0.9981], ["Si", 0.4691, 0.2685, 0.0032], ["Si", 0.7746, 0.9931, 0.0008], ["Si", 0.4469, 0.7526, 0.9915], ["Si", 0.7612, 0.4841, 0.9992], ["In", 0.8394, 0.8848, 0.8362], ["O", 0.7556, 0.8181, 0.4769], ["Ta", 0.6181, 0.14, 0.9161], ["O", 0.4848, 0.6782, 0.9477], ["In", 0.6149, 0.0107, 0.6476], ["O", 0.1968, 0.4895, 0.9504], ["O", 0.2159, 0.5051, 0.8614], ["O", 0.626, 0.6262, 0.4484], ["O", 0.1042, 0.3687, 0.707], ["O", 0.6117, 0.1235, 0.7058], ["O", 0.0046, 0.5215, 0.6212], ["Ta", 0.3641, 0.0179, 0.603], ["O", 0.3106, 0.2129, 0.7159], ["In", 0.5022, 0.7857, 0.7204], ["O", 0.6822, 0.032, 0.8712], ["O", 0.1383, 0.637, 0.4333], ["O", 0.1508, 0.9119, 0.7811], ["O", 0.3008, 0.7469, 0.8374], ["Ta", 0.3744, 0.3548, 0.6255], ["O", 0.8325, 0.6184, 0.8146], ["O", 0.0549, 0.7563, 0.9556], ["Ta", 0.0703, 0.9243, 0.6482], ["O", 0.4694, 0.629, 0.6835], ["O", 0.2752, 0.1187, 0.553], ["Ta", 0.6286, 0.6584, 0.9134], ["O", 0.1789, 0.7889, 0.6564], ["In", 0.0076, 0.0209, 0.7614], ["O", 0.3722, 0.3757, 0.9893], ["O", 0.9276, 0.6219, 0.7225], ["O", 0.6433, 0.631, 0.7387], ["O", 0.5712, 0.7803, 0.8717], ["O", 0.9159, 0.0826, 0.8223], ["O", 0.7095, 0.4109, 0.6803], ["O", 0.7684, 0.3264, 0.8309], ["O", 0.466, 0.0379, 0.8898], ["O", 0.4475, 0.921, 0.6449], ["O", 0.7851, 0.0776, 0.5478], ["O", 0.1197, 0.12, 0.4481], ["O", 0.3202, 0.3798, 0.5619], ["In", 0.8677, 0.8661, 0.5291], ["O", 0.332, 0.7011, 0.7583], ["O", 0.4127, 0.1883, 0.6237], ["O", 0.3195, 0.6358, 0.5838], ["O", 0.3397, 0.2104, 0.8006], ["Ta", 0.3054, 0.8567, 0.7873], ["O", 0.4601, 0.3885, 0.6777], ["O", 0.2618, 0.2831, 0.8905], ["O", 0.6962, 0.0343, 0.9586], ["O", 0.7704, 0.1148, 0.6373], ["Ta", 0.9214, 0.2535, 0.8125], ["O", 0.0867, 0.1997, 0.7782], ["O", 0.2695, 0.4435, 0.7733], ["In", 0.808, 0.4154, 0.8944], ["O", 0.5406, 0.2418, 0.5289], ["O", 0.5791, 0.8028, 0.0072], ["O", 0.7516, 0.6387, 0.6396], ["O", 0.7376, 0.2578, 0.9169], ["Ta", 0.0789, 0.3905, 0.6468], ["O", 0.0252, 0.4998, 0.4917], ["O", 0.5443, 0.824, 0.7899], ["O", 0.3883, 0.981, 0.8227], ["O", 0.1856, 0.2866, 0.613], ["Ta", 0.5566, 0.9434, 0.8414], ["In", 0.718, 0.4697, 0.6111], ["In", 0.8881, 0.4104, 0.5259], ["In", 0.1261, 0.9395, 0.9119], ["O", 0.2061, 0.0587, 0.8695], ["O", 0.9452, 0.2727, 0.6441], ["O", 0.7867, 0.312, 0.5781], ["In", 0.4876, 0.422, 0.5329], ["O", 0.3556, 0.8684, 0.9816], ["O", 0.5091, 0.9958, 0.4878], ["Ta", 0.9591, 0.5726, 0.7773], ["O", 0.3607, 0.8599, 0.4411], ["O", 0.8824, 0.8948, 0.9865], ["O", 0.2642, 0.7175, 0.4912], ["O", 0.5708, 0.384, 0.759], ["O", 0.7723, 0.7376, 0.9233], ["O", 0.1852, 0.0339, 0.9628], ["O", 0.0453, 0.0108, 0.6966], ["O", 0.9924, 0.0302, 0.6028], ["Ta", 0.3432, 0.151, 0.8588], ["In", 0.6418, 0.6686, 0.8092], ["O", 0.0151, 0.2538, 0.5517], ["O", 0.3198, 0.89, 0.563], ["Ta", 0.2376, 0.7458, 0.5492], ["In", 0.8044, 0.7393, 0.694], ["Ta", 0.2062, 0.2988, 0.7509], ["O", 0.5546, 0.0278, 0.5782], ["O", 0.5225, 0.4347, 0.5981], ["In", 0.451, 0.1204, 0.7466], ["O", 0.6559, 0.5316, 0.8703], ["O", 0.6936, 0.1432, 0.4696], ["In", 0.7944, 0.2382, 0.69], ["O", 0.513, 0.2487, 0.8691], ["O", 0.826, 0.3498, 0.4677], ["O", 0.7036, 0.52, 0.9517], ["O", 0.9709, 0.5104, 0.9009], ["O", 0.2338, 0.2886, 0.4868], ["O", 0.5876, 0.0641, 0.7934], ["O", 0.0506, 0.2867, 0.9468], ["Ta", 0.8819, 0.1601, 0.5901], ["O", 0.2517, 0.4726, 0.6493], ["O", 0.8484, 0.1715, 0.7484], ["O", 0.4688, 0.5471, 0.818], ["Ta", 0.5743, 0.4809, 0.7106], ["In", 0.5712, 0.3781, 0.827], ["Ta", 0.1326, 0.3929, 0.9028], ["In", 0.9524, 0.6978, 0.9023], ["Ta", 0.6126, 0.0944, 0.5234], ["O", 0.5076, 0.2014, 0.959], ["Ta", 0.2898, 0.5853, 0.8138], ["O", 0.0739, 0.754, 0.5631], ["O", 0.6642, 0.876, 0.6969], ["O", 0.9786, 0.9561, 0.4845], ["Ta", 0.1951, 0.2596, 0.546], ["O", 0.9271, 0.818, 0.6487], ["O", 0.8638, 0.8896, 0.7583], ["In", 0.7222, 0.0106, 0.7503], ["O", 0.4484, 0.4809, 0.4752], ["O", 0.3872, 0.9374, 0.7372], ["O", 0.8002, 0.5519, 0.557], ["O", 0.8721, 0.3886, 0.9856], ["In", 0.8979, 0.689, 0.5941], ["O", 0.0137, 0.3104, 0.8592], ["O", 0.22, 0.0201, 0.6321], ["O", 0.9559, 0.4021, 0.7765], ["In", 0.3062, 0.6569, 0.6507], ["O", 0.019, 0.8471, 0.8712], ["O", 0.1122, 0.6235, 0.7957]]}, "definitions": "The barrier for holes is the channel's valence edge less the insulator's, and that for electrons is the insulator's conduction edge less the channel's. By our own rule, the glass's valence edge passes over one filled level for every 20 anions, which in oxides usually puts it 0.2 to 0.7 eV under the highest, and with nitrogen can put it further. Its conduction edge passes over up to as many empty levels that are spread over fewer than ten atoms.", "run_times": ["r²SCAN and HSE06 on the channel's crystal in our DFT code (8 atoms): 26 s on 16 vCPUs (Intel Xeon).", "melt, quench and vibrations of the glass with PET-MAD, 6 runs (108 atoms): 1,815 to 2,124 s each on 4 vCPUs (AMD EPYC).", "r²SCAN relaxation of the glass in our DFT code, 6 runs (108 atoms): 241 to 476 s each on 16 vCPUs (AMD EPYC).", "levels of the glass in our DFT code, once with HSE06 and twice with dielectric-dependent PBE0, 6 runs (108 atoms): 308 to 527 s each on 16 vCPUs (AMD EPYC, Intel Xeon).", "melt and quench of the insulator on the channel with PET-MAD, 10 runs (218 atoms): 458 to 1,276 s each on 16 vCPUs (AMD EPYC, Intel Xeon).", "r²SCAN relaxation of the stack in our DFT code, 10 runs (218 atoms): 118 to 453 s each on 16 vCPUs (AMD EPYC, Intel Xeon)."]}